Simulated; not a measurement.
{"formula": "Ca2Mg(AsO4)2·2H2O", "space_group": "P2_1/c", "property": "effective masses", "method": {"name": "r²SCAN without spin–orbit coupling or phonons, as the bare bands' conductivity masses, averaged over each edge's carriers at 300 K", "program": "The DFT code and BoltzTraP2 26.3.1", "known_error": "We have no test on bands as narrow as its holes', whose masses depend strongly on the functional, and whose real carriers often hop as small polarons, while in our tests the electrons' masses of 12 semiconductors were 8% off HSE06's."}, "notes": ["A carrier's mass is the harmonic mean over directions.", "The distance to the next band is the least at one k-point, among the states within 0.1 eV of the edge.", "Coordinates of k are in the reciprocal axes of the conventional cell.", "The remaining notes are on the crystal's structure and ground state.", "The gap in r²SCAN is typically 20 to 30% too narrow, by our tests."], "caution": "Some of these results are doubtful; see the notes after them.", "structure": {"cell": {"a": 5.795, "b": 12.909, "c": 5.625, "beta": 107.7}, "sites": [["Ca", "4e", 0.4364, 0.1211, 0.7641], ["Mg", "2a", 0, 0, 0], ["H", "4e", 0.1008, 0.2071, 0.9989], ["H", "4e", 0.3007, 0.1497, 0.2005], ["As", "4e", 0.2173, 0.6209, 0.0691], ["O", "4e", 0.0559, 0.1757, 0.503], ["O", "4e", 0.1845, 0.1376, 0.0339], ["O", "4e", 0.2367, 0.5365, 0.8435], ["O", "4e", 0.2784, 0.5539, 0.3424], ["O", "4e", 0.4446, 0.7053, 0.0788]], "relaxed_in": "r²SCAN", "starting_structure": "a calculated one from the Materials Project"}, "values": {"electron_mass_mₑ": 0.48, "electron_masses_by_direction_mₑ": {"at 2° from [101]": 0.47, "at 3° from [10−1]": 0.48, "along b": 0.5}, "electron_density_of_states_mass_mₑ": 0.48, "effective_density_of_conduction_states_at_300_K_per_cm3": 8.3e+18, "conduction_bottom_at": "Γ", "distance_to_the_next_conduction_band_eV": 0.72, "hole_mass_mₑ": 7.2, "hole_masses_by_direction_mₑ": {"at 3° from c": 4.3, "along b": 8.8, "at 3° from the normal to the bc plane": 14}, "hole_density_of_states_mass_mₑ": 9.8, "effective_density_of_valence_states_at_300_K_per_cm3": 7.7e+20, "valence_top_at": "zone-boundary point k = (0.5, 0, 0)", "distance_to_the_next_valence_band_eV": 0.0}, "ground_state": {"method": "r²SCAN", "program": "dft", "energy_above_hull_meV_per_atom": 0, "magnetic_order": "none"}, "notes_on_the_results": {"notes": ["HSE06 puts the valence top near k = (0.18, 0.01, −0.02), so the holes' masses may differ from these."]}, "run_times": {"this_property": ["r²SCAN single point with band energies, 6 runs (38 atoms, 24 k-points): from 16 s (bands at 21 k-points) to 98 s (bands at 272 k-points) on 16 vCPUs (Intel Xeon), summing to 5.5 min.", "r²SCAN single point with band energies (38 atoms, 24 k-points, bands at 1 k-point): 30 s on 4 vCPUs (Intel Xeon).", "BoltzTraP2, band interpolation and Boltzmann transport (38 atoms, 12 bands, 519 irreducible k-points): 28 s on 4 vCPUs (AMD EPYC).", "Together these used 91 vCPU-minutes."]}}